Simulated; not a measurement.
{"formula": "Rb3Cr2Br9", "space_group": "P6_3/mmc", "property": "orbital make-up of the electronic states", "method": {"name": "r²SCAN+U+rVV10 (U = 1 eV on Cr), with Löwdin's projections of the states", "program": "our DFT code", "known_error": "In our tests on eleven compounds of Cr to Ni, VASP's U, which acts on other orbitals than our DFT code's, gave the d states 1 to 9 points more of the valence edge, in one made the lowest empty state another band's, and moved the d states' centre up by up to 0.4 eV and the anion's p down by up to 0.6 in the five where those were compared, while another choice of orbitals often changes a share by 10 to 60% of itself."}, "notes": ["Our DFT code projects the states on free atoms' orbitals, made orthogonal by Löwdin's method, and our own script averages over energy, so counts and shares are approximate.", "A shell's centre is the mean energy of the middle 80% of its filled states, over all its element's atoms, and its marks are the means around their 10% and 90% points. Its count includes its share of the bonds, so a formally empty shell has one too.", "Energies are from the valence-band top, and states are counted down to −17 eV. A shell may have gaps between its marks, so its centre is a mean and needn't be a level. Weight in a distant band can pull a mark far out, and the centre too.", "The U lowers the filled states of the shell that it acts on and raises the empty ones, so these figures depend on its size.", "The shares of the highest filled and the lowest empty state are means over any states that are degenerate with them. Those within 0.3 eV can differ, since a flatter band nearby can outweigh that state.", "The rest of the states lies in shells that aren't named, such as most elements' outer s, or in no orbital, as between the atoms. Most metals' empty p shells aren't projected on, so their neighbours' counts and shares take in part of that weight.", "These states are calculated without spin–orbit coupling, which would split Br 4p and Rb 4p.", "The remaining notes are on the crystal's structure and ground state.", "In our tests on five chlorides and bromides, the gap in r²SCAN with a U was up to 1.5 eV too narrow.", "r²SCAN+U+rVV10 can choose the wrong magnetic order, or give one to a crystal that really has none."], "structure": {"cell": {"a": 7.3, "c": 18.439}, "sites": [["Rb", "2b", 0, 0, 0.25], ["Rb", "4f", "1/3", "2/3", 0.0698], ["Cr", "4f", "1/3", "2/3", 0.6611], ["Br", "6h", 0.5078, 0.0156, 0.25], ["Br", "12k", 0.1709, 0.3418, 0.5888]], "relaxed_in": "r²SCAN+U+rVV10 (U = 1 eV on Cr)", "starting_structure": "a guess, made by putting other elements into another crystal's structure, and relaxing or resizing it with learned potentials"}, "values": {"filled_shells": {"Rb 4p": {"electrons_per_atom": 6.0, "centre_eV": -9.42, "lower_mark_eV": -9.5, "upper_mark_eV": -9.4}, "Cr 3d": {"electrons_per_atom": 4.6, "centre_eV": -2.19, "lower_mark_eV": -4.1, "upper_mark_eV": -0.6}, "Br 4p": {"electrons_per_atom": 5.5, "centre_eV": -1.7, "lower_mark_eV": -3.4, "upper_mark_eV": -0.4}}, "shares_within_0.3_eV_of_the_valence_band_top_percent": {"Br 4p": 94, "Cr 3d": 5, "the rest": 1}, "shares_within_0.3_eV_of_the_conduction_band_bottom_percent": {"Cr 3d": 57, "Br 4p": 38, "the rest": 5}, "shares_of_the_highest_filled_state_percent": {"Br 4p": 100}, "shares_of_the_lowest_empty_state_percent": {"Cr 3d": 61, "Br 4p": 33, "the rest": 6}}, "ground_state": {"method": "r²SCAN+U+rVV10", "program": "our DFT code", "energy_above_hull_meV_per_atom": 0, "magnetic_order": "antiferromagnetic"}, "notes_on_the_results": {"notes": ["The highest energy at which Rb 4p holds most of the states is −9.31 eV, and the next band begins 4.65 eV above that.", "The remaining notes are on the crystal's structure and ground state.", "The crystal's relaxation began in space group P6_3mc with 28 atoms in the primitive cell, and ended within 0.03 Å of the higher symmetry of space group P6_3/mmc."]}, "run_times": {"this_property": ["Our DFT code, r²SCAN+U+rVV10 single point with density of states (56 atoms, 36 k-points, 120-point k-mesh for the density of states, spin-polarised): 40 min on 16 vCPUs (Intel Xeon)."]}}